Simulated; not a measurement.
{"formula": "Li8ScO6", "space_group": "R-3", "property": "magnetocrystalline anisotropy and orbital moments", "method": {"name": "r²SCAN with spin–orbit coupling, by second variation with a local stand-in for r²SCAN's exchange–correlation kernel in the spins' response", "program": "dft", "known_error": "On 20 ferromagnetic metals in our tests, given their measured structures and orders, it had the measured easy direction for 15 and the anisotropy constant within a factor of two for 10, but another order can reverse its sign."}, "notes": ["These values belong to the calculated collinear order, which may well not be the real one, and another order would have others.", "The finest k-mesh has 2,744 points, with 81 empty bands and a smearing of 0.1 eV."], "caution": "The crystal's structure or ground state is in some doubt; see the notes after the results.", "values": {"anisotropy_constant_MJ_per_m3": null}, "structure": {"cell": {"a": 5.435, "c": 15.306}, "sites": [["Li", "6c", 0, 0, 0.3413], ["Li", "18f", 0.0138, 0.3655, 0.8797], ["Sc", "3a", 0, 0, 0], ["O", "18f", 0.0089, 0.3195, 0.0816]], "relaxed_in": "r²SCAN", "starting_structure": "a calculated one from the Open Quantum Materials Database"}, "ground_state": {"method": "r²SCAN", "program": "dft", "energy_above_hull_meV_per_atom": 71, "magnetic_order": "ferromagnetic"}, "notes_on_the_results": {"notes": ["None of the figures below is given as a value, since it is an oxide or a halide that comes out as a metal, which is often false and then spoils the anisotropy.", "Spin–orbit coupling is added to the collinear state by second variation. In r²SCAN the spin moments within atomic spheres are O 0.15 μB. The net spin moment gives μ₀M = 0.09 T.", "The easy axis comes out as c. Spins at right angles to it, along a, cost 0.0025 meV per magnetic atom more, so K = 0.0184 MJ/m³, to within about 0.0012 from the k-points and their smearing.", "Orbital moments within atomic spheres, in second variation, with the spins along c and then along a, and positive where parallel to the atom's spin: O 0.003 and 0.003 μB.", "The remaining notes are on the crystal's structure and ground state.", "DFT often gives a metal weak moments that the real one lacks, so this one's may not be real.", "The ground state's Fermi level lies about 0.4 eV below a gap of about 5.6 eV, with 1 hole between them for every 15 atoms. The crystal's carriers and moments are those of holes in its anions' p bands. A functional without exact exchange spreads such holes too far, and so can a hybrid on the same symmetric structure. A real crystal would probably trap them, on single anions or in bonds between two, and not be a magnetic metal."]}, "run_times": {"this_property": ["r²SCAN single point with force-theorem magnetic anisotropy, 2 runs (15 atoms, 7×7×7 k-mesh, spin-polarised): 12 s and 69 s (14×14×14 k-mesh for the non-self-consistent bands) on 16 vCPUs.", "pymatgen, Ewald sums of magnetic dipoles: 1 s on 4 vCPUs (AMD EPYC).", "Together these used 22 vCPU-minutes."]}}